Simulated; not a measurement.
{"title": "Electromigration barriers: the Al vacancy on NiAl(111)", "crystal": {"formula": "NiAl", "structure": "CsCl type", "space group": "Pm-3m (221)", "r²SCAN conventional cell's edges in Å, and its angles": [2.864, 2.864, 2.864, 90.0, 90.0, 90.0]}, "face": "An ideal cut, bare and relaxed, with no search for a reconstruction or segregation. It has Al outermost. Of this plane's 2 ideal cuts it's the lowest in r²SCAN, at the exact composition. Those cuts are all between whole layers. A face with only part of its top layer wasn't among them, and can be lower.", "method": "Plane-wave PAW DFT, in a periodic slab of 99 atoms, 8.2 Å thick, with its lowest layers held, about 15 Å of vacuum and a dipole correction, at the perfect crystal's lattice at 0 K, with no spin–orbit coupling or zero-point energy. The learned potential PET-MAD proposed the starting structures, and gives none of the values. Structures and vibrations are r²SCAN's, without spin, with 0.25 eV of Gaussian smearing and k-points about 0.26 Å⁻¹ apart. Energies are single points on an interpolated mesh that is twice as fine, extrapolated from 0.15 eV of smearing to none, each with a search for lower electronic and magnetic states at 0.30 Å⁻¹. PBEsol and RPBE take those structures, scaled to their own volumes of the crystal. The smooth cutoff's middle is 480 eV in r²SCAN and 360 eV in the others.", "lab_check": "This method missed its lab check. The main method differed from 11 measured barriers of a metal's own adatom, on faces of Al, Cu, Ir, Rh and W, by 22% on average (9 too high), and gave no value for 1 more. Our limit for passing is 20%. Vacancies, formation energies and compounds' faces are unchecked.", "our_tests": "In r²SCAN, on pure metals, larger slabs moved 47 defects' easiest barriers on average by 5% of their mean size (0.29 eV at most, and 8 by over 10%), their formation energies by 10% (0.22 eV, and 22), and 39 activation energies by 4% (0.28 eV, and 7). Denser k-points moved barriers and activation energies by under 1% on average, and δD's prefactor by up to twofold. Compounds' faces weren't tested so. A search can miss a lower form or route. ", "about": "As this defect travels it carries 1 Al atom the other way. A migration barrier is the highest saddle of the lowest route found on which the defect advances without end, over the lowest form that has the same atoms, which needn't lie on that route. How much it carries depends on its number too, so the activation energy adds its formation energy, with atoms taken from or given to the bulk. That is an effective energy at 300 °C, with the chemical potentials that the bulk's single defects set at the exact composition. δD is its number per area in equilibrium, with its vibrations' entropy, times its diffusion coefficient and an atom's volume, on a terrace with no steps or thermal expansion. Neither δD nor the activation energy is given where it forms for under 0.15 eV in this slab, since a face with so cheap a defect wouldn't stay as it was cut. Rates are from classical harmonic transition-state theory, with the forms in equilibrium with each other, and are poor for barriers under about 0.15 eV. All methods use r²SCAN's vibrations of all the free atoms, in which any mode under 0.9 THz counts as that, but for a saddle's unstable one. Diffusion is that of a walk on the listed hops. A hop with no prefactor of its own takes that of r²SCAN's limiting one, and a form with no vibrations of its own takes the entropy of r²SCAN's lowest. The walk's count of parallel paths can be threefold off. The temperatures stand for a working chip, an accelerated test and the hottest step in making its wiring, at zero pressure. The current's force isn't calculated here. Lengths are in Å, volumes in Å³, charges in e and moments in μB. Bader charges are rough, and are left out where the program found their basins unstable.", "search": {"about": "The potential tried hops of near atoms of either element into an empty site, and of two in a chain where one alone fell back. The defect had to stay within about 5 Å across, with at most three further misplaced atoms or empty sites, and no deeper than 1.6 Å. It sought no saddle over 7 eV. r²SCAN screened the likely hops by single points, and refined the lowest routes by climbing-image elastic bands.", "on the potential": {"forms": 8, "elastic bands": 23}, "in r²SCAN": {"single points": 7, "relaxations": 2, "elastic bands": 1}}, "supercell": [[12.1499, 0.0, 0.0], [6.075, 10.5221, 0.0], [0.0, 0.0, 23.0]], "top layers of the clean face, in r²SCAN": {"Al": {"mean Bader charge": 1.56}, "Ni": {"mean Bader charge": -2.4}}, "forms, with energies over each method's lowest": [{"form": 1, "energy, eV": {"r²SCAN": 0.0, "PBEsol": 0.0, "RPBE": 0.0}, "in r²SCAN": {"parts": [{"part": "Al vacancy", "site's depth under the top": 0.0, "neighbours": {"Ni": "1 at 2.32, 3 at 2.58", "Al": "3 at 2.71"}, "neighbours in the perfect cell": {"Ni": "1 at 2.43, 3 at 2.49", "Al": "3 at 2.78"}, "neighbours' mean Bader charges": {"Ni": -2.0, "Al": 1.77}}], "structure": {"elements, in order": "Al27Ni18Al26Ni27", "positions": [[0.0, 0.0, 6.5], [4.05, 2.3383, 8.1534], [2.025, 1.1691, 9.8068], [2.025, 3.5074, 6.5], [6.075, 5.8456, 8.1534], [4.05, 4.6765, 9.8068], [4.05, 7.0148, 6.5], [8.0999, 9.353, 8.1534], [6.075, 8.1839, 9.8068], [4.05, 0.0, 6.5], [8.0999, 2.3383, 8.1534], [6.075, 1.1691, 9.8068], [6.075, 3.5074, 6.5], [10.1249, 5.8456, 8.1534], [8.0999, 4.6765, 9.8068], [8.0999, 7.0148, 6.5], [12.1499, 9.353, 8.1534], [10.1249, 8.1839, 9.8068], [8.0999, 0.0, 6.5], [12.1499, 2.3383, 8.1534], [10.1249, 1.1691, 9.8068], [10.1249, 3.5074, 6.5], [14.1749, 5.8456, 8.1534], [12.1499, 4.6765, 9.8068], [12.1499, 7.0148, 6.5], [16.1999, 9.353, 8.1534], [14.1749, 8.1839, 9.8068], [2.025, 1.1691, 7.3267], [0.0, 0.0, 8.9801], [4.05, 4.6765, 7.3267], [2.025, 3.5074, 8.9801], [6.075, 8.1839, 7.3267], [4.05, 7.0148, 8.9801], [6.075, 1.1691, 7.3267], [4.05, 0.0, 8.9801], [8.0999, 4.6765, 7.3267], [6.075, 3.5074, 8.9801], [10.1249, 8.1839, 7.3267], [8.0999, 7.0148, 8.9801], [10.1249, 1.1691, 7.3267], [8.0999, 0.0, 8.9801], [12.1499, 4.6765, 7.3267], [10.1249, 3.5074, 8.9801], [14.1749, 8.1839, 7.3267], [12.1499, 7.0148, 8.9801], [0.0127, 0.0074, 11.4568], [4.0087, 2.3148, 13.2593], [2.0248, 3.4927, 11.4568], [6.0802, 5.8425, 13.1958], [4.0492, 4.7095, 14.7073], [4.0538, 7.0126, 11.4528], [8.0997, 9.4004, 13.2593], [6.046, 8.1678, 14.7072], [4.0371, 0.0074, 11.4568], [8.0997, 2.3446, 13.1959], [6.103, 1.1523, 14.7073], [6.0751, 3.5076, 11.4658], [10.1193, 5.8426, 13.1959], [8.0998, 4.6766, 14.7059], [8.0998, 7.0145, 11.4656], [12.1569, 9.3489, 13.1777], [10.1534, 8.168, 14.7072], [8.0998, 0.0045, 11.4528], [12.1906, 2.3146, 13.2592], [10.0964, 1.1523, 14.7072], [10.1246, 3.5075, 11.4656], [14.1747, 5.8541, 13.1776], [12.15, 4.7096, 14.7073], [12.1459, 7.0126, 11.4527], [16.1925, 9.3489, 13.1776], [14.1748, 8.184, 14.7188], [4.0523, 2.3397, 10.6809], [2.0248, 1.1692, 12.3989], [-0.0738, -0.0425, 13.8242], [6.0791, 5.8432, 10.6493], [4.0603, 4.673, 12.2757], [2.0246, 3.5924, 13.8243], [8.1, 9.3503, 10.6808], [6.0832, 8.1766, 12.2757], [4.0471, 7.0163, 13.8535], [8.0999, 2.3431, 10.6493], [6.0769, 1.1801, 12.2757], [4.1233, -0.0423, 13.8241], [10.1207, 5.8432, 10.6493], [8.0998, 4.6765, 12.272], [6.0586, 3.4981, 13.8742], [12.1439, 9.3564, 10.6566], [10.1164, 8.1766, 12.2756], [8.0998, 7.0335, 13.8739], [12.1476, 2.3396, 10.6808], [10.1226, 1.18, 12.2756], [8.0997, -0.003, 13.8535], [14.1748, 5.8387, 10.6566], [12.1392, 4.673, 12.2757], [10.1409, 3.4981, 13.8739], [16.2058, 9.3565, 10.6565], [14.1747, 8.1839, 12.2915], [12.1524, 7.0164, 13.8534]]}}}], "hops, with energies likewise": [{"hop": 1, "from form": 1, "to form": 1, "moves": ["Al goes 2.74 Å, from Al's site to Al's site", "Al goes 2.74 Å, from Al's site to Al's site"], "saddle, eV": {"r²SCAN": 1.2, "PBEsol": 1.14, "RPBE": 1.07}, "r²SCAN Vineyard prefactor from form 1, THz": 67.0, "note": "To within 0.15 Å, its saddle is also that of this hop in another orientation, and they share its rate in the diffusion."}], "directions": {"in any direction": {"the hops in one period of r²SCAN's route, each in some orientation and sense": [1], "limiting hop": {"r²SCAN": 1, "PBEsol": 1, "RPBE": 1}, "migration barrier, eV": {"r²SCAN": 1.2, "PBEsol": 1.14, "RPBE": 1.07, "spread": "0.12 eV, or 11% of their mean size"}, "activation energy, with its formation, eV": {"r²SCAN": 1.69, "PBEsol": 1.67, "RPBE": 1.35, "spread": "0.34 eV, or 21% of their mean size"}, "rates": {"r²SCAN unstable mode, i THz": 1.5, "r²SCAN Vineyard prefactor from form 1, in the fixed cell, THz": 67.0, "log10 of the passages over one such saddle each way, per second, over the number of defects in the lowest form": {"100 °C": {"r²SCAN": -2.3, "PBEsol": -1.6, "RPBE": -0.7, "spread": 1.6}, "300 °C": {"r²SCAN": 3.3, "PBEsol": 3.8, "RPBE": 4.4, "spread": 1.1}, "400 °C": {"r²SCAN": 4.9, "PBEsol": 5.3, "RPBE": 5.8, "spread": 0.9}}}, "log10 of the defect's own diffusion coefficient at 300 °C, in cm²/s": {"r²SCAN": -11.8, "PBEsol": -11.3, "RPBE": -10.7}, "log10 of δD, in cm³/s": {"100 °C": {"r²SCAN": -32.5, "PBEsol": -32.3, "RPBE": -28.0, "spread": 4.5}, "300 °C": {"r²SCAN": -24.5, "PBEsol": -24.4, "RPBE": -21.6, "spread": 2.9}, "400 °C": {"r²SCAN": -22.3, "PBEsol": -22.2, "RPBE": -19.8, "spread": 2.5}}, "limiting saddle, in r²SCAN": {"moving atoms": [{"element": "Al", "off the straight line": 0.21, "neighbours": {"Ni": "2 at 2.32, 1 at 2.38"}, "Bader charge": 1.39}, {"element": "Al", "off the straight line": 0.21, "neighbours": {"Ni": "2 at 2.32, 1 at 2.38"}, "Bader charge": 1.39}], "structure": {"elements, in order": "Al27Ni18Al26Ni27", "positions": [[0.0, 0.0, 6.5], [4.05, 2.3383, 8.1534], [2.025, 1.1691, 9.8068], [2.025, 3.5074, 6.5], [6.075, 5.8456, 8.1534], [4.05, 4.6765, 9.8068], [4.05, 7.0148, 6.5], [8.0999, 9.353, 8.1534], [6.075, 8.1839, 9.8068], [4.05, 0.0, 6.5], [8.0999, 2.3383, 8.1534], [6.075, 1.1691, 9.8068], [6.075, 3.5074, 6.5], [10.1249, 5.8456, 8.1534], [8.0999, 4.6765, 9.8068], [8.0999, 7.0148, 6.5], [12.1499, 9.353, 8.1534], [10.1249, 8.1839, 9.8068], [8.0999, 0.0, 6.5], [12.1499, 2.3383, 8.1534], [10.1249, 1.1691, 9.8068], [10.1249, 3.5074, 6.5], [14.1749, 5.8456, 8.1534], [12.1499, 4.6765, 9.8068], [12.1499, 7.0148, 6.5], [16.1999, 9.353, 8.1534], [14.1749, 8.1839, 9.8068], [2.025, 1.1691, 7.3267], [0.0, 0.0, 8.9801], [4.05, 4.6765, 7.3267], [2.025, 3.5074, 8.9801], [6.075, 8.1839, 7.3267], [4.05, 7.0148, 8.9801], [6.075, 1.1691, 7.3267], [4.05, 0.0, 8.9801], [8.0999, 4.6765, 7.3267], [6.075, 3.5074, 8.9801], [10.1249, 8.1839, 7.3267], [8.0999, 7.0148, 8.9801], [10.1249, 1.1691, 7.3267], [8.0999, 0.0, 8.9801], [12.1499, 4.6765, 7.3267], [10.1249, 3.5074, 8.9801], [14.1749, 8.1839, 7.3267], [12.1499, 7.0148, 8.9801], [-0.007, -0.0042, 11.4528], [2.5365, 1.4584, 14.5678], [2.047, 3.4947, 11.4628], [6.05, 5.8535, 13.2236], [4.0552, 4.0881, 14.5677], [4.0501, 7.0229, 11.4529], [8.0806, 9.3706, 13.2235], [6.0418, 8.203, 14.7202], [4.0484, 0.0245, 11.4621], [8.1043, 2.3152, 13.2087], [5.6727, 1.4013, 14.5807], [6.053, 3.4965, 11.4621], [10.1241, 5.8461, 13.1653], [8.1566, 4.7072, 14.7169], [8.1046, 7.0121, 11.4652], [12.1719, 9.3608, 13.2087], [10.1266, 8.1194, 14.7169], [8.1068, -0.004, 11.4539], [12.1515, 2.311, 13.2198], [10.1197, 1.1338, 14.7223], [10.1256, 3.5143, 11.464], [14.1993, 5.8578, 13.2199], [12.0905, 4.7108, 14.7189], [12.1442, 7.0107, 11.464], [16.1947, 9.356, 13.1906], [14.2028, 8.2061, 14.7223], [4.0502, 2.3381, 10.6901], [1.9925, 1.151, 12.2698], [-0.0255, -0.0133, 13.8381], [6.0739, 5.8459, 10.6615], [4.0494, 4.7137, 12.2699], [1.9108, 3.5732, 13.8261], [8.0992, 9.3538, 10.6614], [6.09, 8.1751, 12.2786], [4.0487, 7.0434, 13.8382], [8.0996, 2.3377, 10.6564], [6.1048, 1.1519, 12.2573], [4.0618, -0.1282, 13.8256], [10.1239, 5.8462, 10.6654], [8.0887, 4.6719, 12.2882], [6.192, 3.5611, 13.8256], [12.1502, 9.3536, 10.6564], [10.1233, 8.1959, 12.2882], [8.0868, 7.0223, 13.8803], [12.1506, 2.3377, 10.66], [10.1246, 1.1862, 12.2794], [8.1032, -0.0019, 13.8466], [14.1757, 5.8453, 10.66], [12.1616, 4.6698, 12.2911], [10.1266, 3.4943, 13.8792], [16.1999, 9.353, 10.6593], [14.1599, 8.1756, 12.2795], [12.1621, 7.0198, 13.8792]]}}}}, "for reference, copper's vacancy on (111), calculated alike": {"migration barrier, eV": {"r²SCAN": 0.74, "PBEsol": 0.75, "RPBE": 0.63}, "activation energy, with its formation, eV": {"r²SCAN": 1.61, "PBEsol": 1.68, "RPBE": 1.35}}, "doubts": ["Some of these results are doubtful; see the notes after them."], "notes_on_the_results": {"doubts": ["In r²SCAN the Ni adatom on (111) forms for under 0.15 eV, so in equilibrium this face wouldn't stay as it was cut."]}, "run_times": ["r²SCAN relaxation of the crystal, and its stresses in each functional, in the DFT code (2 atoms): 17 s on 16 vCPUs (AMD EPYC).", "r²SCAN relaxation of the clean face in the DFT code (11 atoms): 6 s on 16 vCPUs (AMD EPYC).", "r²SCAN relaxation (99 atoms): 18 s on 16 vCPUs (AMD EPYC).", "r²SCAN single point, with a search for lower electronic states, in the DFT code (99 atoms): 299 s on 16 vCPUs (AMD EPYC).", "PBEsol single point, with a search for lower electronic states, in the DFT code, 3 runs (98 to 99 atoms): 15 to 19 s each on one H200.", "RPBE single point, with a search for lower electronic states, in the DFT code, 3 runs (98 to 99 atoms): 14 to 18 s each on one H200.", "r²SCAN vibrations in the DFT code, 3 runs (98 to 99 atoms): 19 to 171 s each on one H200.", "search for forms and paths on a learned potential (98 atoms): 210 s on 16 vCPUs (Intel Xeon).", "r²SCAN single points on proposed structures in the DFT code, 2 runs (98 atoms): 7 to 13 s each on one H200.", "r²SCAN relaxation, 2 runs (98 atoms): 9 to 13 s each on one H200.", "r²SCAN climbing-image elastic band in the DFT code (98 atoms): 39 s on one H200.", "r²SCAN single point, with a search for lower electronic states, in the DFT code, 2 runs (98 atoms): 22 to 23 s each on one H200."]}